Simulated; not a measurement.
{"formula": "BiCu2NpO2S2", "space_group": "P4mm", "property": "relaxed structure and formation energy", "method": {"name": "r²SCAN", "program": "dft", "known_error": "On compounds of Pa to Cm in our tests, with or without rVV10, it missed over 50 measured formation enthalpies by 0.07 to 0.08 eV per atom and 147 volumes by 2.2% on average."}, "notes": ["A learned potential took the relaxation's first steps, and DFT finished it. No distortion of lower symmetry was looked for, except any that an order of spins or orbitals brings, so the crystal may be unstable against one.", "In our tests the cohesive energies of 22 transition metals missed by 0.4 eV per atom on average, and a compound carries its elements' errors in proportion.", "In our tests the cohesive energies of Th to Cm missed by up to 1 eV per atom.", "Without spin–orbit coupling, which lowers free atoms of Tl, Pb, Bi and Po, the cohesive energy is too high.", "A label such as S1 counts that element's sites, in the structure's order.", "A partly filled 5f shell has several states in r²SCAN, and a calculation can end in one that is up to 0.1 eV per atom above the lowest, with another gap and another ranking of the magnetic orders.", "The moments on neptunium are the spins alone, without the orbital moment, which opposes the spin and is usually as large or larger. The real moments on neptunium, and their order, may be quite different, or they may vanish.", "Neptunium has no stable isotope, so this crystal is radioactive.", "r²SCAN can choose the wrong magnetic order, or give one to a crystal that really has none."], "caution": "Some of these results are doubtful; see the notes after them.", "structure": {"cell": {"a": 3.876, "c": 8.541}, "sites": [["Bi", "1a", 0, 0, 0], ["Cu", "2c", 0.5, 0, 0.3649], ["Np", "1b", 0.5, 0.5, 0.6992], ["O", "2c", 0.5, 0, 0.8601], ["S", "1a", 0, 0, 0.5389], ["S", "1b", 0.5, 0.5, 0.2098]], "relaxed_in": "r²SCAN", "before_relaxation": {"source": "a calculated one from the Open Quantum Materials Database", "space_group": "P4mm", "cell": {"a": 3.908, "c": 8.492}, "sites": [["Bi", "1a", 0, 0, 0], ["Cu", "2c", 0.5, 0, 0.3568], ["Np", "1b", 0.5, 0.5, 0.6978], ["O", "2c", 0.5, 0, 0.8567], ["S", "1a", 0, 0, 0.5286], ["S", "1b", 0.5, 0.5, 0.1985]]}}, "values": {"formation_energy_eV_per_atom": -1.411, "cohesive_energy_eV_per_atom": 4.66, "band_gap_eV": 0.16, "gap_is_direct": false, "least_direct_gap_eV": 0.23, "density_g_per_cm3": 8.66, "volume_Å3_per_atom": 16.04, "magnetic_order": "ferromagnetic", "kind_of_order_is_decided_in_this_method": false, "net_moment_μB_per_formula_unit": 4.0, "dimensions_of_bonding": 3, "is_polar": true, "nearest_neighbours_Å": {"Bi–O": 2.28, "Cu–S": 2.35, "Np–O": 2.38}, "neighbours": {"Bi": "4 O at 2.28 Å and 4 S at 3.27 Å", "Cu": "4 S (2 at 2.35 and 2 at 2.44 Å) and 4 Cu at 2.74 Å [CuS₄ tetrahedron, angles 105 to 111°]", "Np": "4 O at 2.38 Å and 4 S at 3.06 Å", "O": "2 Bi at 2.28 Å and 2 Np at 2.38 Å", "S1": "4 Cu at 2.44 Å and 4 Np at 3.06 Å", "S2": "4 Cu at 2.35 Å and 4 Bi at 3.27 Å"}, "shortest_distances_of_other_pairs_Å": {"Cu–Np": 3.45, "Bi–Cu": 3.67, "Bi–Np": 3.76, "Bi–Bi": 3.88, "Np–Np": 3.88}}, "notes_on_the_results": {"notes": ["Through its 4 O and 4 S, Bi shares faces with 4 Bi, edges with 4 Cu and 4 Np, and corners with 4 Bi and 8 Cu. Through its 4 S, Cu shares edges with 2 Bi, 4 Cu and 2 Np, and corners with 4 Bi, 4 Cu (Cu–S–Cu 105 to 111°) and 4 Np. Through its 4 O and 4 S, Np shares faces with 4 Np, edges with 4 Bi and 4 Cu, and corners with 8 Cu and 4 Np.", "The strongest bonds, judged by their lengths, form layers, but the longer bonds between those, of which the shortest is Bi–S at 3.27 Å, add up to enough for the network to count as three-dimensional. They wouldn't if all were about 0.1 Å longer, so calling it three-dimensional says little about how firmly the layers hold.", "The formation energy is relative to rhombohedral Bi, fcc Cu, α-Np, O₂ molecules and orthorhombic S₈.", "No energy above the hull was calculated in this method.", "The magnetic order is undecided, since the lowest states are too close to rank with confidence.", "The gap depends on the order: in r²SCAN and on the same k-points, another state, with opposed spins and no net moment, has a gap that is 0.10 eV wider.", "An order of the f orbitals strains the crystal by up to 0.4% and shifts atoms by up to 0.03 Å, which is averaged out in the structure that is given. Before that averaging, Np has 4 O (1 at 2.35, 2 at 2.38 and 1 at 2.41 Å).", "The band gap is indirect, from a point near k = (0.22, 0.21, 0.12) to Z. Both edges of the gap belong to the majority spin. The least direct gap within one spin lies at Z. r²SCAN puts the filled 5f levels of neptunium too high and the empty ones too low, so the real gap may be much wider than r²SCAN's. The calculation leaves out spin–orbit coupling, which may narrow or close its gap. In our tests on 266 insulators with bismuth, it took 0.45 eV off the gap in the median, and up to 1.7. Here k is in the reciprocal axes of the conventional cell.", "The f electrons can settle in several states here, and a plain start needn't reach the lowest. So after a first relaxation and search of the magnetic orders, the DFT code searched for it, on coarse settings and with no symmetry imposed. The r²SCAN structure and order were then found again, starting from that search's orbitals, which may have less symmetry than the structure that is given. A lower state may still exist, as in a larger cell. Each search of the orbitals was also tried with a negligible U, of 10⁻⁶ eV, which can change where it ends. The crystal isn't compared with competing phases, since their orbitals weren't searched in that way. The ground state wasn't run with spin–orbit coupling, since such a run can't be started from chosen orbitals here."]}, "run_times": {"relaxation_and_ground_state": ["The learned potential PET-OMat, first guess at the structure, which DFT may not use (8 atoms): 7 s on 4 vCPUs (AMD EPYC).", "r²SCAN single point, 34 runs (spin-polarised): from 14 s (8 atoms, 100 k-points, light settings) to 7.3 min (16 atoms, 72 k-points) on 4 vCPUs, summing to 58 min.", "r²SCAN single point, 6 runs (16 atoms, spin-polarised, light settings): from 11 s (128 k-points) to 55 s (120 k-points) on 16 vCPUs, summing to 2.8 min.", "r²SCAN relaxation, 11 runs (spin-polarised): from 1.7 min (16 atoms, 147 k-points, 2 steps) to 8.8 min (16 atoms, 150 k-points, 15 steps) on 16 vCPUs (Intel Xeon), summing to 49 min.", "r²SCAN relaxation, 4 runs (spin-polarised): from 12 min (8 atoms, 144 k-points, 14 steps) to 25 min (8 atoms, 300 k-points, 5 steps) on 4 vCPUs (Intel Xeon), summing to 76 min.", "r²SCAN search for the lowest filling of the orbitals, 6 runs (spin-polarised, light settings): from 15 s (8 atoms, 18 k-points) to 4.5 min (16 atoms, 9 k-points) on 4 vCPUs (Intel Xeon), summing to 13 min.", "r²SCAN single point with band energies, 3 runs (8 atoms, 300 k-points, spin-polarised): from 6.0 min (bands at 15 k-points) to 16 min (bands at 284 k-points) on 4 vCPUs (Intel Xeon), summing to 33 min.", "Together these used 26 vCPU-hours."]}}